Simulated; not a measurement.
{"step": "Ti(CH3)Cl3* → Ti(CH3)Cl2* + Cl*", "covered_by": "Ti*, 26 in the cell, or 19.0 a nm²", "face": "γ-TiAl(110)", "about": "Part of a network of reactions for the thermal atomic layer deposition of TiAl on itself. The slab was cut from the crystal at rev-vdW-DF2's lattice (a = 2.808, c = 4.064 Å), and is 8.4 Å thick, with its lowest 57% of atoms held and Al outermost. Its indices are those of the usual four-atom cell, whose a is √2 times that one. In rev-vdW-DF2 it had the lowest surface energy, by only 1 to 3%, of 8 endings of 5 low-index faces that aren't polar, each in its smallest cell, at chemical potentials midway between those of the film's equilibria with its two neighbouring solids. In rev-vdW-DF2's tests of this slab with Cl, CO and an adatom, a finer k-mesh than the energies' moved an energy of adsorption by up to 0.02 eV (1.3%), a wider cell (where the site was the same) by 0.02 eV (1.4%), and more held layers by 0.09 eV (6.0%), where the percentages are of those energies' mean size. The film is taken to be this form of the crystal, though it may grow in another, or be amorphous. The clean slab has no moment in rev-vdW-DF2, but r²SCAN+rVV10 has a magnetic state that is 5 meV an atom lower, which isn't used.", "method": "Plane-wave PAW DFT in our DFT code. rev-vdW-DF2 made the structures and vibrations, from starts that learned potentials proposed, and r²SCAN+rVV10, optB88-vdW and RPBE are single points on those structures. optB88-vdW is close kin to rev-vdW-DF2, so their agreement shows little. RPBE has no dispersion, so it binds large fragments too weakly, to the slab and to each other. A star marks what is adsorbed. Energies are electronic, with no zero-point energy unless they say so. PET-MAD ran with D3 dispersion. The slab is Al48Ti36, with its lowest 48 atoms held, in a cell of 1.37 nm² by 27.5 Å, with a dipole correction. Its k-mesh is 2×2 shifted for structures and 3×3 for energies, which are extrapolated from a Gaussian smearing of 0.2 eV. Each energy had a search for lower electronic states. rev-vdW-DF2's also tested for a magnet, and the other methods have spin only where it found one. In a bond or a structure the slab's atoms are marked (s) and the layer's (l), and z is from the slab's highest atom under the layer alone. Atoms count as bonded within 1.22 times the sum of their covalent radii plus 0.1 Å, and hollows of different stacking aren't told apart. Wavenumbers are with the slab held still, so by the reduced mass the stretch of a bond to one of its atoms is too low, by up to about half where that atom is much the lighter. The layer is held still too, so the stretch of a heavy atom's bond to one of its light atoms can be several times too low. The layer serves as the surface. Its atoms stay near their places in the lowest arrangement found in which all touch the slab, and none of the slab's moves by over about 1.8 Å. Each energy is taken against that layer alone. Whatever the equation names is added to the whole layer. Whether such a layer would form, or last at a process's temperature, isn't tested here. Each reactant and product is at its lowest found, in a cell of its own with the whole layer.", "the_layer_alone_in_rev-vdW-DF2": {"copies_by_their_bonds": {"Ti to 4 Al and 1 Ti": 12, "Ti to 1 Al": 10, "Ti to 2 Al": 4}, "contacts_of_bonding_length_between_copies": {"Ti–Ti": 82}}, "search": "The learned potential PET-MAD began 18 scans and 40 guesses with the bonds half made, and refined the lowest. Another search began from a low pose of Ti(CH3)Cl3* that DFT had relaxed, and DFT also tried pulling that apart. DFT tried only the lowest few paths, and a lower one may exist. Moves between sites are taken to be faster than the step.", "known_errors": ["Against 15 barriers of small molecules on Ru, Rh, Ir and NiAl, derived from measurements (three are those of functionals that match molecular beams, one of them RPBE), the mean absolute error was 0.41 eV (46% of the mean size) in rev-vdW-DF2, 0.50 (55%) in r²SCAN+rVV10, 0.35 (39%) in optB88-vdW and 0.16 (18%) in RPBE. On average rev-vdW-DF2 put the 7 from the gas 0.56 eV (77%) too low, the 5 splittings on the surface 0.29 eV (31%) too low and the 3 recombinations 0.28 eV (22%) too high. In rev-vdW-DF2, 29 differences between them of over 0.2 eV (0.87 on average) were 58% off, and 86% had the right sign. So rev-vdW-DF2 missed our pass mark (0.2 eV and 25%, with differences under 50% off and 85% right in sign). RPBE met it. Trends between faces are barely tested. No measured case had a halogen, a precursor or a large ligand, or was on Mo or a silicide.", "In all 26 whole reactions that were checked against tabulated enthalpies (of metal halides, carbonyls and RuO₄), all four methods put the way from the gaseous precursor to the film too far uphill, by a mean 1.6 to 1.9 eV a molecule (47% to 57% of the mean size). Their spread doesn't show this error, and how it's shared among the steps is unknown.", "That check is of clean faces. Among spectators only two values were checked, water's binding among O on Ru and CO's barrier to burning among O on Rh (with 0.44 of a layer, against the measured 0.5), and the mean absolute error was 0.18 eV (20% of the mean size) in rev-vdW-DF2, 0.33 (37%) in r²SCAN+rVV10, 0.18 (21%) in optB88-vdW and 0.27 (30%) in RPBE. These are too few for a pass.", "A lower arrangement may exist. A fragment that is no step's reactant has seldom had such a start.", "Of 161 random states and tops on covered faces, a search twice as long from another seed found one lower by over 0.1 eV for 29 (18%), by 1.12 eV at most, and only a higher one for 25. It found one for 1 of the 2 that had none.", "In 14 random cases with no spin in the narrower cells, VASP's r²SCAN+rVV10 gave the saddles' heights over their two ends within 0.008 eV of this program's on average (1.0% of their mean size), and 0.04 eV at worst."], "outcome": "The top is a saddle that was converged on DFT's forces, with a negative curvature along its mode. DFT relaxations from its two sides gave the structures before and after it. Those could stop at 0.05 eV/Å, so either may be a shelf and no true minimum.", "top_above_the_reactants_eV": {"covered": {"rev-vdW-DF2": 0.11, "r²SCAN+rVV10": 0.17, "optB88-vdW": 0.09, "RPBE": 0.07, "range": "0.10 eV, 91% of their mean size (0.08 eV without RPBE)"}, "clean": {"rev-vdW-DF2": 0.55, "r²SCAN+rVV10": 0.61, "optB88-vdW": 0.54, "RPBE": 0.42}}, "top_above_the_free_molecule_eV": {"covered": {"r²SCAN+rVV10": -7.38, "optB88-vdW": -6.81, "RPBE": -5.11, "signs": "agree"}, "clean": {"rev-vdW-DF2": -1.81, "r²SCAN+rVV10": -1.89, "optB88-vdW": -1.84, "RPBE": -0.71}}, "rise_of_the_top_from_the_clean_face_eV": {"r²SCAN+rVV10": -5.48, "optB88-vdW": -4.97, "RPBE": -4.4, "signs": "agree"}, "rates": {"about": "By transition-state theory, at kT/h over the highest in free energy of the top and the two sides, with no tunnelling, diffusion or count of equivalent paths. Where two fragments meet, a constant is per site, and is to be multiplied by both coverages. The adsorbate's atoms vibrate harmonically on a rigid slab, with imaginary modes and those under 50 cm⁻¹ raised to that, which understates the entropy of what is loosely bound. They leave out the layer's own vibrations and the entropy of its arrangements. The products apart have no energy here, so no rise to them is counted.", "°C": [200, 300, 400], "forward": {"rev-vdW-DF2_zero_point_change_to_the_top_eV": 0.0, "rev-vdW-DF2_prefactor_over_the_top_at_300_°C_per_s": "2.1e+12", "log10_rate_constant_per_s": {"rev-vdW-DF2": [11.2, 11.4, 11.5], "r²SCAN+rVV10": [10.6, 10.9, 11.1], "optB88-vdW": [11.4, 11.5, 11.7], "RPBE": [11.6, 11.7, 11.8], "range": [1.0, 0.8, 0.7], "range_without_RPBE": [0.8, 0.6, 0.6]}}}, "in_rev-vdW-DF2": {"apart": {"Ti(CH3)Cl3*": "Ti to 6 Ti; C to 2 Ti; H to 1 Ti; Cl to 3 Ti (×2); Cl to 2 Ti"}, "along_the_path": {"before": {"eV_against_the_top_on_the_structures_mesh": -0.1, "parting_Ti1–Cl8_Å": 2.74, "bonded": "Ti to 6 Ti; C to 2 Ti; H to 1 Ti; Cl to 3 Ti (×2); Cl to 2 Ti"}, "top": {"eV_against_the_top_on_the_structures_mesh": 0.0, "parting_Ti1–Cl8_Å": 3.85, "bonded": "Ti to 6 Ti; C to 2 Ti; H to 1 Ti; Cl to 3 Ti (×2); Cl to 2 Ti"}, "after": {"eV_against_the_top_on_the_structures_mesh": -0.05, "parting_Ti1–Cl8_Å": 4.29, "bonded": "Ti to 6 Ti; C to 2 Ti; H to 1 Ti; Cl to 3 Ti (×3)"}}, "at_the_top": {"bonds_to_the_slab_Å": {"Ti1–Ti(l)": [2.58, 2.66, 2.75, 2.78, 3.06, 3.36], "C2–Ti(l)": [2.33, 2.37], "H4–Ti(l)": [2.11], "Cl6–Ti(l)": [2.48, 2.71, 2.73], "Cl7–Ti(l)": [2.55, 2.7, 2.74], "Cl8–Ti(l)": [2.44, 2.56]}, "own_bonds_Å": {"Ti1–C2": 2.39, "C2–H3": 1.11, "C2–H4": 1.13, "Ti1–H5": 2.13, "C2–H5": 1.13, "Ti1–Cl6": 2.62, "Ti1–Cl7": 2.62}, "bader_charge_e": "not given, as its basins were doubtful", "work_function_eV": {"the_layer_alone": 3.67, "with_it": 3.79}, "wavenumbers_cm-1": "33i 87 101 121 130 134 156 183 191 196 217 231 231 304 344 365 542 716 1271 1327 1379 2635 2658 2872", "structure_Å": "Ti1 0.00 0.00 3.05; C2 1.42 -1.58 4.13; H3 2.25 -1.29 4.82; H4 1.35 -2.70 4.25; H5 0.50 -1.25 4.70; Cl6 1.73 1.51 4.30; Cl7 -1.84 1.38 4.30; Cl8 -3.18 -1.89 4.11; Ti(l) 2.49 -0.31 2.44; Ti(l) -2.62 -0.21 2.26; Ti(l) -0.10 1.34 0.75; Ti(l) -0.10 3.06 3.00; Ti(l) 1.62 -2.81 2.16; Ti(l) -0.21 -1.45 0.69; Ti(l) 2.22 2.59 2.12; Ti(l) -2.45 2.63 2.16; Ti(l) -2.20 -2.86 2.10"}}, "doubts": ["Some of these results are doubtful; see the notes after them."], "notes_on_the_results": {"doubts": ["Ti(CH3)Cl3* moves distant atoms of the slab or the layer by up to 0.76 Å, so its energy may include a change of the face itself.", "In rev-vdW-DF2 3 of 4 starts of Ti(CH3)Cl3* didn't stay as they were. The lowest of those became Ti(CH3)Cl2* + Cl*, 0.16 eV below the given state, which may be short-lived.", "On PET-MAD 101 of 112 starts of Ti(CH3)Cl3* broke up, so it may split as it lands. Its state is only the lowest that stayed whole.", "The top moves distant atoms of the slab or the layer by up to 0.76 Å, so its energy may include a change of the face itself."]}, "run_times": ["a search for a fragment's layers with the learned potential PET-MAD (112 atoms): 2,841 s on 16 vCPUs (AMD EPYC).", "anneals by molecular dynamics, and relaxations with a learned potential, and not DFT (110 atoms): 113 s on one shared H100.", "relaxations with a learned potential, and not DFT (110 atoms): 1 s on one shared H100.", "rev-vdW-DF2 relaxation of a slab in our DFT code, 2 runs (110 atoms): 153 to 293 s each on 16 vCPUs (AMD EPYC, Intel Xeon).", "rev-vdW-DF2 single point on a slab in our DFT code, with a search for lower electronic states, 4 runs (110 to 118 atoms): 116 to 1,118 s each on 16 vCPUs (AMD EPYC, Intel Xeon).", "a search for a fragment's poses with the learned potential PET-MAD (118 atoms): 2,079 s on 16 vCPUs (AMD EPYC).", "a search for a step's saddles with the learned potential PET-MAD, 2 runs (118 atoms): 1,123 to 1,397 s each on 16 vCPUs (AMD EPYC, Intel Xeon).", "rev-vdW-DF2 search for a saddle and its ends in our DFT code, with the learned potential PET-MAD choosing the steps, 3 runs (118 atoms): 2,208 to 10,451 s each on 16 vCPUs (Intel Xeon).", "r²SCAN+rVV10 single point on a slab in our DFT code, with a search for lower electronic states, 2 runs (110 to 118 atoms): 227 to 348 s each on 16 vCPUs (AMD EPYC, Intel Xeon).", "optB88-vdW single point on a slab in our DFT code, with a search for lower electronic states, 2 runs (110 to 118 atoms): 69 to 112 s each on 16 vCPUs (AMD EPYC, Intel Xeon).", "RPBE single point on a slab in our DFT code, with a search for lower electronic states, 2 runs (110 to 118 atoms): 75 to 121 s each on 16 vCPUs (AMD EPYC, Intel Xeon).", "rev-vdW-DF2 force constants of an adsorbate by finite differences in our DFT code, 2 runs (118 atoms): 989 to 1,048 s each on 16 vCPUs (Intel Xeon)."]}